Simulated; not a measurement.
{"formula": "Nb3Se5Cl7", "space_group": "P2_1/m", "property": "the paramagnet's gap, local moments and mass enhancement, from its d electrons' repulsion", "method": {"name": "DFT+DMFT, starting from the crystal as relaxed in r²SCAN+rVV10", "program": "w2dynamics 1.1.5; Quantum ESPRESSO 7.5; TRIQS 4.0.2", "settings": {"double_counting": "following", "bands": "pbesol", "kelvin": 600, "anion_u": true}, "run_in": "PBEsol+DMFT at 600 K", "by_quantity": ["band gap: PBEsol+DMFT at 600 K, paramagnetic"], "in_general": "Dynamical mean-field theory solves open d shells' density–density repulsion by quantum Monte Carlo, without magnetic order, spin–orbit coupling or correlations between atoms. It starts from DFT, with a fixed U lowering anions' p levels. U is from linear response (±0.5 eV), and J 70% of the atom's. Gaps are mostly within 1 eV of measurement (Fe₂O₃'s is nearly doubled), γ within about threefold. Some Mott insulators stay metallic. This calculation starts from PBEsol's bands. In our tests its gaps on r²SCAN's and PBEsol's bands differed by up to about 0.8 eV, either way. On r²SCAN's its γ was lower in 9 of 10 metals, typically by 15%, and so further below measurement in 8. On r²SCAN's bands over a third of the high-spin oxides of Mn, Fe and Co didn't settle, and so got no values. On PBEsol's, the fluoride MnF₂'s gap is 2 to 4 eV too narrow. Quantum ESPRESSO gives the bands and U. TRIQS gives the orbitals and lattice sums, and w2dynamics the Monte Carlo, which TRIQS repeats. Our own scripts run the loop, fit the self-energy, and derive gaps, masses and γ.", "caveats": ["A broad band may give none, though it holds many states. The gap is found from a self-energy that is continued from imaginary frequencies, so gaps that differ by under about 0.4 eV may differ only by noise.", "Hund's coupling, the double counting and the use of a U on anions were chosen here to suit measured gaps, masses and heat capacities, perhaps including this crystal's."]}, "structure": {"cell": {"a": 7.62, "b": 12.661, "c": 8.093, "beta": 106.88}, "sites": [["Nb", "2e", 0.0958, 0.25, 0.018], ["Nb", "4f", 0.4769, 0.1096, 0.4405], ["Se", "2e", 0.0719, 0.25, 0.7322], ["Se", "4f", 0.2112, 0.5298, 0.3728], ["Se", "4f", 0.3131, 0.026, 0.6548], ["Cl", "2e", 0.2103, 0.25, 0.3713], ["Cl", "2e", 0.5547, 0.25, 0.6833], ["Cl", "2e", 0.6754, 0.25, 0.3525], ["Cl", "4f", 0.1078, 0.6171, 0.9613], ["Cl", "4f", 0.3526, 0.1169, 0.0984]], "relaxed_in": "r²SCAN+rVV10", "starting_structure": "a measured one from the Crystallography Open Database"}, "values": {"paramagnet's_state_by_DMFT_(insulator_semimetal_bad_metal_damped_metal_or_Fermi_liquid)": "insulator", "paramagnet's_gap_by_DMFT_in_eV": 0.7, "magnetic_ions'_share_of_the_states_at_the_poorer_edge_of_the_gap_by_DMFT_taken_as_0_if_there_is_no_gap_or_a_wide_band_sets_it_in_%": 0, "mass_enhancement_by_DMFT": null, "electronic_heat_capacity_coefficient_γ_by_DMFT_per_formula_unit_in_mJ/(mol_K²)": null, "paramagnet's_largest_lasting_local_moment_along_one_axis_by_DMFT_in_μB": 0.1, "largest_instantaneous_local_moment_along_one_axis_by_DMFT_in_μB": 1.59}, "notes_on_the_results": {"notes": ["DFT+DMFT of the paramagnet at 600 K, by w2dynamics and TRIQS on Quantum ESPRESSO's PBEsol bands without spin. The p levels are lowered by a fixed U, from linear response in other compounds: 4 eV on Cl and 3 eV on Se. The d shells have U from linear response and J at 70% of the free atom's: 3.1 and 0.48 eV for Nb1; 3.0 and 0.48 eV for Nb2.", "The paramagnet is an insulator, with a gap of 0.7 eV, where the bands have a gap of 0.9 eV. In their nearest 0.5 eV, the main bodies of states are 1% Nb1 d and 78% Nb2 d on the filled side and 75% Nb1 d and 1% Nb2 d on the empty one.", "Nb1's d shell holds 3.34 electrons with its share of the bonds (3.48 in the bands), and that number fluctuates by ±1.11. Electrons in each orbital (x lies along a, and z at right angles to a and b): t₂g (dx²−y²) 0.42; t₂g (dyz) 0.76; t₂g (dxz) 0.78; eg (dxy) 0.58; eg (dz²) 0.80.", "Nb1's moment is 1.59 μB at any instant, as a root mean square along one axis, and 0.04 μB of that lasts rather than being screened. Its d states peak at about −5.2, −1.6, +0.4, +1.1 and +3.0 eV from the middle of the gap.", "Nb2's d shell holds 3.63 electrons with its share of the bonds (3.72 in the bands), and that number fluctuates by ±1.10. Electrons in each orbital (x lies along a, and z at right angles to a and b): mixed 1.15; mixed 0.43; mixed 0.67; dxy 0.49; dxz 0.89.", "Nb2's moment is 1.58 μB at any instant, as a root mean square along one axis, and 0.08 μB of that lasts rather than being screened. Its d states peak at about −0.6 and +1.6 eV from the middle of the gap. Peaks that lie over 1 eV away are rough, and may merge. A broad band may give none, though it holds many states. The gap is found from a self-energy that is continued from imaginary frequencies, so gaps that differ by under about 0.4 eV may differ only by noise."]}, "run_times": {"this_calculation": ["Quantum ESPRESSO, DFPT@PBEsol linear-response Hubbard U with its ground state (30 atoms, 2 perturbed atoms, coarse k- and q-meshes): 17 min on 16 vCPUs (AMD EPYC)."]}}